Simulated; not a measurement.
{"formula": "CaNi3B2", "space_group": "P6/mmm", "property": "orbital make-up of the electronic states", "method": {"name": "r²SCAN, with Löwdin's projections of the states", "program": "our DFT code", "known_error": "In our tests on 61 crystals, our DFT code and VASP agreed within 0.05 eV on a centre and 1 point on a share nine times in ten, but another choice of orbitals often changes a share by 10 to 60% of itself, and typically moves a centre by 0.1 eV, or by 0.3 for an early metal's d and 0.7 for a metal's p."}, "notes": ["Our DFT code projects the states on free atoms' orbitals, made orthogonal by Löwdin's method, and our own script averages over energy, so counts and shares are approximate.", "A shell's centre is the mean energy of the middle 80% of its filled states, over all its element's atoms, and its marks are the means around their 10% and 90% points. Its count includes its share of the bonds, so a formally empty shell has one too.", "Energies are from the Fermi level, and states are counted down to −12 eV, or −17 for B 2p. A shell may have gaps between its marks, so its centre is a mean and needn't be a level. Weight in a distant band can pull a mark far out, and the centre too.", "Densities of states are of both spins, and are converged to about 5%, except beside narrow peaks and in dips. Those at the Fermi level are averaged over about 0.1 eV, so beside a steep edge they take in its tail.", "The rest of the states lies in shells that aren't named, such as most elements' outer s, or in no orbital, as between the atoms. Most metals' empty p shells aren't projected on, so their neighbours' counts and shares take in part of that weight.", "The empty d shell of Ca is projected on for the shares, and not for the counts.", "The d shell of Ca is wide enough to take in part of the neighbours' states, so its weight at the Fermi level can be too high."], "caution": "The crystal's structure or ground state is in some doubt; see the notes after the results.", "values": {"filled_shells": {"Ni 3d": {"electrons_per_atom": 8.8, "centre_eV": -2.71, "lower_mark_eV": -4.6, "upper_mark_eV": -1.4}, "B 2p": {"electrons_per_atom": 2.8, "centre_eV": -4.1, "lower_mark_eV": -6.9, "upper_mark_eV": -1.1}}, "states_at_the_fermi_level_per_eV_per_atom": 0.42, "mean_states_per_eV_per_atom_in_ranges_from_the_fermi_level": {"−1.5 to 0 eV": 0.42, "−0.3 to 0 eV": 0.31, "0 to 0.3 eV": 0.46, "0 to 1.5 eV": 0.44}, "shares_at_the_fermi_level_percent": {"Ni 3d": 62, "B 2p": 25, "Ca 3d": 4, "the rest": 9}, "states_at_the_fermi_level_per_eV_per_atom_of_its_element": {"Ca 3d": 0.098, "Ni 3d": 0.52, "B 2p": 0.32}}, "structure": {"cell": {"a": 4.998, "c": 3.027}, "sites": [["Ca", "1a", 0, 0, 0], ["Ni", "3g", 0.5, 0, 0.5], ["B", "2c", "1/3", "2/3", 0]], "relaxed_in": "r²SCAN", "starting_structure": "a calculated one from the Alexandria database"}, "ground_state": {"method": "r²SCAN", "program": "our DFT code", "energy_above_hull_meV_per_atom": 30, "magnetic_order": "none"}, "notes_on_the_results": {"notes": ["Within 1.5 eV of the Fermi level the density of states, per eV and atom and averaged over about 0.1 eV, is highest (0.79) at the lower end of that range. Within 1.5 eV of the Fermi level it is lowest (0.27) at −0.50 eV.", "The remaining notes are on the crystal's structure and ground state.", "Another structure of this formula, one built by analogy with a form of MgNi₃B₂, in space group P6_422, lies 9 meV per atom below the crystal."]}, "run_times": {"this_property": ["Our DFT code, r²SCAN single point with density of states, 2 runs (6 atoms, 768 k-points, 4,950-point k-mesh for the density of states): 19 to 20 s each on 4 vCPUs (AMD EPYC).", "Of these, the runs added for the analysis of the shells (methods run: r²SCAN) used 80 vCPU-seconds.", "Of these, the runs added for the analysis of the Fermi level (methods run: r²SCAN) used 76 vCPU-seconds.", "A calculation may also rest on runs that weren't added for it."]}}